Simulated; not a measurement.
{"material": "amorphous SiO₂/largely crystalline HfO₂ with an oxide layer of 50% Ca and 50% Sn", "family": "dipole layers between amorphous silica and largely crystalline hafnia", "design": {"dopant": "Sn", "codopant": "Ca", "share": 50}, "added_cations_1e14_per_cm2": {"Ca": 3.63, "Sn": 3.63}, "method": "Learned potentials made this structure. NEP89 quenched the two films, and PET-MAD relaxed them, and then, with every mass set to 25 u, melted the middle of the stack at 5000 K, held it at 3200 K for 4.5 ps, cooled it to 1400 K in 9 ps and then to 100 K, and relaxed it. r²SCAN at 500 eV (PAW, Γ point, dipole correction) then relaxed it for up to 12 steps, towards 0.12 eV/Å. Atoms tagged 0 stayed where the potentials put them, and those tagged 2 moved as one body. The undoped stacks' and crystalline oxides' values were calculated beforehand in the DFT code, with the same PAW files. A threshold shift is the vacuum step of a blank, which is the same stack with a layer of HfO₂, less this stack's.", "check_against_measurements": "This method missed its check: for six elements, differences between mean shifts were 0.32 V off, where 0.25 was allowed and predicting no change gives 0.44. That supports a large change's direction, and not its size. The other quantities are unchecked. No measured shift was compared for Ca. No measured shift was compared for Sn.", "limits": "There is no silicon channel, gate metal or fixed charge, and the layer was put at the interface by hand. The potentials have no explicit long-range electrostatics. PET-MAD's energies favour large dipoles more than r²SCAN's do, so it probably exaggerates differences between layers. The slab's free faces can set its gap. The melt's height is fixed by an assumed volume for each oxide, which the added thickness mostly repeats.", "note": "This is one small glass. Its step scatters from glass to glass by 0.6 to 1.2 V, depending on the layer, so only the mean of many is a prediction. A state's shares are as the DFT code divides it among the atoms, and another division would give other shares.", "zero_of_the_shifts": "The blank only adds HfO₂ to HfO₂, which should shift nothing, yet its vacuum step lies 0.26 ± 0.05 V from that of the stack with no layer, for an unknown cause. So the zero of these shifts is unsure by about that much, and those from the blank were mostly more negative than the measured ones.", "threshold_shift_of_all_cells_V": {"mean": -0.522, "standard_error": 0.074, "cells": 123, "mean_from_the_stack_with_no_layer": -0.273}, "r2SCAN": {"vacuum_step_hafnia_less_silica_eV": -2.028, "slab_gap_eV": 2.934, "highest_filled_state_shares": {"O": 0.94, "Si": 0.04, "Hf": 0.0, "Ca": 0.02, "Sn": 0.0}, "lowest_empty_state_shares": {"O": 0.57, "Si": 0.0, "Hf": 0.08, "Ca": 0.01, "Sn": 0.33}, "threshold_shift_V": 0.738, "largest_force_left_eV_per_angstrom": 0.069, "dopants": {"Ca": {"effective_coordination_number": 4.87, "oxygen_bond_angstrom": 2.318, "share_of_its_oxygens_on_Si": 0.44, "share_of_its_oxygens_on_Hf": 0.56}, "Sn": {"effective_coordination_number": 5.13, "oxygen_bond_angstrom": 2.047, "share_of_its_oxygens_on_Si": 0.0, "share_of_its_oxygens_on_Hf": 0.94}}, "Si_O_Si_bridges": 45, "oxygens_on_one_Si": 6, "O_O_bonds": 0}, "structure_from_the_learned_potentials": {"cell_angstrom": [10.5, 10.5, 29.0], "elements": "O O O Si O Si Si Si Si O O O Si O O Si O O Si O Si O O Si O Si O Si O Si O O O O O Si O O Si O Si O O O O O O Si O O O O O O O Si O Si Si Si Si O Si O O O O O Si O O O O Hf O Hf Hf O O O O O O O O O Hf Hf O O O Hf O Hf O O O O Hf O Hf O O O Hf O Hf Hf O O O O Hf Hf Hf O Hf Hf O Hf O O O Hf Hf Hf O O O Hf O Hf O O O O O O O O Hf O O O O Ca Sn O Ca Sn O O O O Ca Sn O O Ca O O O O Sn", "tags": "10100111100101111100001100001000111111010101001000010001111010110101010022122122122221112121112222212211211121221221111211112212122111212111122211111111111111111111", "positions_angstrom": [[5.438, 6.825, 11.02], [8.64, 5.703, 7.605], [2.196, 9.716, 9.149], [5.654, 4.928, 6.795], [6.681, 10.021, 8.905], [5.987, 0.984, 9.215], [2.033, 5.14, 12.304], [4.037, 6.992, 11.778], [1.299, 4.629, 9.28], [6.353, 4.644, 8.242], [8.553, 8.902, 7.487], [3.52, 2.488, 11.854], [1.719, 0.686, 8.586], [8.289, 0.042, 12.147], [9.57, 5.18, 11.989], [9.983, 6.597, 12.67], [4.534, 0.959, 9.889], [0.368, 10.066, 12.146], [2.967, 1.622, 6.017], [2.766, 3.223, 5.706], [8.082, 9.222, 8.984], [2.188, 3.916, 8.075], [7.401, 7.886, 9.686], [9.505, 9.557, 11.577], [8.873, 7.211, 5.458], [7.969, 4.474, 8.452], [9.904, 9.843, 5.446], [2.728, 4.519, 6.66], [1.606, 4.12, 13.476], [0.227, 0.651, 5.987], [0.451, 7.987, 6.827], [4.494, 1.259, 5.524], [9.083, 2.572, 11.58], [9.337, 7.935, 11.987], [8.082, 4.501, 10.033], [3.133, 8.421, 9.289], [1.888, 1.508, 9.981], [9.84, 6.675, 14.264], [8.563, 2.838, 6.064], [2.916, 7.625, 10.726], [8.208, 5.837, 6.034], [7.054, 1.66, 10.236], [2.876, 1.287, 7.611], [6.857, 1.987, 12.928], [8.455, 3.114, 7.678], [5.592, 3.574, 5.93], [3.562, 5.668, 12.545], [9.53, 8.482, 6.273], [0.432, 0.506, 7.602], [6.58, 5.996, 5.987], [1.726, 0.815, 5.325], [2.037, 4.793, 10.714], [4.114, 5.325, 6.921], [0.811, 6.047, 8.614], [7.326, 1.817, 5.649], [5.922, 8.194, 10.252], [5.85, 9.351, 11.432], [3.268, 1.287, 10.886], [4.662, 9.69, 12.502], [1.43, 6.865, 7.362], [7.778, 1.59, 11.714], [1.761, 5.754, 6.21], [9.347, 3.999, 10.897], [10.478, 3.814, 9.733], [8.563, 4.352, 5.378], [4.119, 8.17, 12.932], [5.712, 1.647, 7.762], [4.736, 8.539, 9.189], [5.797, 2.002, 6.191], [9.288, 9.699, 9.937], [2.737, 7.598, 7.992], [9.898, 2.016, 5.683], [8.157, 3.214, 21.862], [9.63, 10.213, 23.246], [1.404, 8.703, 15.23], [9.632, 3.213, 23.246], [1.793, 8.463, 22.143], [6.521, 8.458, 20.024], [0.426, 4.961, 23.614], [2.906, 6.713, 21.859], [6.928, 5.008, 20.071], [5.627, 6.715, 21.665], [8.485, 1.464, 23.675], [3.234, 4.963, 23.673], [8.155, 6.716, 21.863], [10.292, 4.556, 16.056], [2.905, 5.335, 18.184], [0.347, 6.829, 15.964], [0.426, 8.464, 23.617], [4.363, 4.744, 19.684], [5.626, 10.213, 21.666], [5.798, 10.236, 19.484], [3.696, 3.103, 15.548], [0.144, 6.761, 19.525], [0.38, 3.212, 21.658], [5.674, 1.463, 23.622], [2.908, 3.213, 21.858], [8.486, 8.465, 23.675], [4.38, 3.212, 23.249], [6.715, 1.5, 19.988], [7.043, 1.464, 22.15], [3.233, 1.464, 23.672], [6.325, 5.153, 15.298], [9.046, 0.711, 15.782], [7.045, 4.964, 22.149], [3.784, 7.162, 19.092], [2.946, 8.558, 17.95], [0.284, 10.073, 19.514], [0.377, 10.212, 21.66], [9.351, 6.551, 17.481], [0.378, 6.714, 21.66], [8.486, 4.966, 23.674], [8.182, 8.519, 17.634], [7.041, 8.465, 22.152], [1.795, 4.962, 22.143], [9.448, 8.326, 19.476], [1.647, 3.676, 15.436], [5.832, 3.374, 19.566], [1.664, 5.065, 19.979], [4.377, 10.213, 23.25], [1.535, 8.489, 19.997], [2.133, 5.55, 16.06], [4.739, 5.35, 17.298], [5.62, 6.516, 19.565], [1.794, 1.464, 22.143], [9.631, 6.714, 23.246], [9.25, 0.066, 18.386], [5.675, 4.963, 23.619], [6.772, 6.956, 17.974], [4.378, 6.712, 23.249], [5.629, 3.212, 21.665], [8.066, 1.426, 17.356], [1.448, 6.956, 17.943], [9.73, 4.902, 19.415], [3.233, 8.463, 23.671], [4.005, 10.122, 18.712], [0.425, 1.464, 23.614], [4.136, 8.026, 16.508], [9.622, 2.671, 18.128], [1.278, 1.418, 19.936], [0.59, 3.29, 19.447], [2.905, 10.214, 21.859], [8.154, 10.214, 21.862], [5.673, 8.463, 23.624], [1.452, 10.077, 17.762], [2.984, 1.469, 17.471], [8.946, 4.58, 17.552], [3.315, 10.34, 11.786], [1.834, 8.817, 12.995], [5.517, 3.605, 16.379], [4.861, 2.519, 18.067], [1.349, 1.582, 15.751], [7.209, 3.599, 17.795], [6.6, 1.93, 15.907], [4.786, 2.349, 13.557], [0.377, 10.319, 15.981], [1.137, 6.556, 12.468], [5.051, 0.034, 13.77], [7.193, 0.14, 14.428], [7.132, 8.322, 15.807], [6.879, 10.226, 17.808], [1.932, 3.517, 17.909], [9.818, 8.656, 16.51], [5.768, 6.889, 16.167]]}, "structure_after_r2SCAN": {"cell_angstrom": [10.5, 10.5, 29.0], "elements": "O O O Si O Si Si Si Si O O O Si O O Si O O Si O Si O O Si O Si O Si O Si O O O O O Si O O Si O Si O O O O O O Si O O O O O O O Si O Si Si Si Si O Si O O O O O Si O O O O Hf O Hf Hf O O O O O O O O O Hf Hf O O O Hf O Hf O O O O Hf O Hf O O O Hf O Hf Hf O O O O Hf Hf Hf O Hf Hf O Hf O O O Hf Hf Hf O O O Hf O Hf O O O O O O O O Hf O O O O Ca Sn O Ca Sn O O O O Ca Sn O O Ca O O O O Sn", "tags": "10100111100101111100001100001000111111010101001000010001111010110101010022122122122221112121112222212211211121221221111211112212122111212111122211111111111111111111", "positions_angstrom": [[5.459, 6.878, 11.07], [8.64, 5.703, 7.605], [2.21, 9.726, 9.141], [5.654, 4.928, 6.795], [6.681, 10.021, 8.905], [5.991, 0.995, 9.205], [1.984, 5.294, 12.196], [4.044, 7.063, 11.794], [1.315, 4.64, 9.267], [6.353, 4.644, 8.242], [8.553, 8.902, 7.487], [3.451, 2.507, 11.88], [1.719, 0.686, 8.586], [8.269, 0.136, 12.093], [9.516, 5.288, 11.983], [9.963, 6.763, 12.485], [4.554, 1.004, 9.923], [0.31, 10.068, 12.219], [2.967, 1.622, 6.017], [2.766, 3.223, 5.706], [8.082, 9.222, 8.984], [2.188, 3.916, 8.075], [7.409, 7.903, 9.704], [9.474, 9.641, 11.521], [8.873, 7.211, 5.458], [7.969, 4.474, 8.452], [9.904, 9.843, 5.446], [2.728, 4.519, 6.66], [1.408, 4.348, 13.357], [0.227, 0.651, 5.987], [0.451, 7.987, 6.827], [4.494, 1.259, 5.524], [9.067, 2.655, 11.612], [9.235, 8.016, 11.768], [8.086, 4.531, 10.029], [3.152, 8.434, 9.27], [1.874, 1.519, 9.974], [9.906, 7.081, 14.058], [8.563, 2.838, 6.064], [2.956, 7.677, 10.72], [8.208, 5.837, 6.034], [7.094, 1.713, 10.156], [2.876, 1.287, 7.611], [6.777, 2.066, 12.815], [8.455, 3.114, 7.678], [5.592, 3.574, 5.93], [3.501, 5.771, 12.57], [9.53, 8.482, 6.273], [0.432, 0.506, 7.602], [6.58, 5.996, 5.987], [1.726, 0.815, 5.325], [2.123, 4.852, 10.651], [4.114, 5.325, 6.921], [0.811, 6.047, 8.614], [7.326, 1.817, 5.649], [5.928, 8.231, 10.256], [5.829, 9.409, 11.422], [3.252, 1.322, 10.884], [4.628, 9.763, 12.469], [1.43, 6.865, 7.362], [7.757, 1.678, 11.65], [1.761, 5.754, 6.21], [9.344, 4.072, 10.916], [10.506, 3.855, 9.796], [8.563, 4.352, 5.378], [4.118, 8.243, 12.952], [5.712, 1.647, 7.762], [4.756, 8.541, 9.168], [5.797, 2.002, 6.191], [9.286, 9.802, 9.886], [2.737, 7.598, 7.992], [9.898, 2.016, 5.683], [7.804, 3.784, 21.641], [9.278, 10.783, 23.026], [1.424, 9.185, 15.412], [9.28, 3.783, 23.026], [1.441, 9.033, 21.923], [6.178, 9.031, 19.807], [0.074, 5.531, 23.394], [2.554, 7.283, 21.638], [6.602, 5.591, 19.835], [5.275, 7.285, 21.444], [8.133, 2.034, 23.454], [2.882, 5.533, 23.452], [7.802, 7.286, 21.642], [10.051, 5.09, 15.98], [2.648, 5.878, 17.992], [0.112, 7.236, 15.874], [0.073, 9.034, 23.397], [4.05, 5.334, 19.49], [5.274, 10.783, 21.445], [5.479, 10.788, 19.206], [3.46, 3.552, 15.373], [-0.145, 7.313, 19.33], [0.027, 3.782, 21.438], [5.322, 2.033, 23.401], [2.556, 3.783, 21.638], [8.133, 9.035, 23.455], [4.028, 3.782, 23.028], [6.384, 2.047, 19.776], [6.691, 2.034, 21.93], [2.88, 2.034, 23.451], [6.2, 5.597, 15.14], [8.82, 1.236, 15.561], [6.692, 5.534, 21.928], [3.511, 7.738, 18.661], [2.688, 9.068, 17.373], [0.001, 10.595, 19.316], [0.025, 10.782, 21.439], [9.05, 7.08, 17.309], [0.025, 7.284, 21.439], [8.134, 5.536, 23.454], [7.953, 9.048, 17.406], [6.689, 9.035, 21.931], [1.443, 5.532, 21.923], [9.138, 8.872, 19.24], [1.449, 4.099, 15.321], [5.525, 3.94, 19.357], [1.349, 5.627, 19.764], [4.025, 10.783, 23.029], [1.167, 9.005, 19.836], [1.914, 6.023, 15.89], [4.5, 5.829, 17.072], [5.298, 7.115, 19.337], [1.442, 2.034, 21.922], [9.278, 7.284, 23.026], [9.016, 0.56, 18.084], [5.322, 5.532, 23.398], [6.483, 7.536, 17.763], [4.025, 7.282, 23.028], [5.277, 3.782, 21.444], [7.798, 1.951, 17.105], [1.168, 7.485, 17.748], [9.421, 5.44, 19.235], [2.88, 9.033, 23.45], [3.76, 10.573, 18.292], [0.073, 2.034, 23.394], [3.994, 8.493, 16.065], [9.32, 3.195, 17.949], [0.99, 1.973, 19.727], [0.294, 3.84, 19.237], [2.553, 10.784, 21.639], [7.802, 10.784, 21.642], [5.321, 9.033, 23.404], [1.178, 10.61, 17.624], [2.667, 1.979, 17.432], [8.628, 5.11, 17.399], [3.265, 10.356, 11.75], [1.83, 8.923, 13.118], [5.25, 4.104, 16.188], [4.559, 3.041, 17.899], [1.109, 2.054, 15.642], [6.921, 4.093, 17.611], [6.311, 2.426, 15.7], [4.75, 2.459, 13.562], [0.127, 10.821, 15.864], [1.099, 6.715, 12.242], [4.982, 0.15, 13.716], [7.132, 0.271, 14.273], [6.974, 8.753, 15.562], [6.632, 10.746, 17.58], [1.656, 4.038, 17.726], [9.562, 9.138, 16.184], [5.59, 7.338, 15.911]]}, "run_times": ["melt and quench of 2 cells with the learned potential PET-MAD, 64 runs (164 atoms): 2,916 to 5,098 s each on 4 vCPUs (AMD EPYC, Intel Xeon).", "r²SCAN relaxation, 128 runs (164 atoms): 119 to 1,020 s each on 16 vCPUs (AMD EPYC, Intel Xeon).", "HSE06 single point, 2 runs (164 atoms): 821 to 843 s each on 16 vCPUs (Intel Xeon)."]}